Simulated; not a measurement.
{"formula": "SiCH2Cl3", "space_group": "P2_1/c", "property": "effective masses", "method": {"name": "r²SCAN+rVV10 without spin–orbit coupling or phonons, as the bare bands' conductivity masses, averaged over each edge's carriers at 300 K", "program": "The DFT code and BoltzTraP2 26.3.1"}, "notes": ["A carrier's mass is the harmonic mean over directions.", "The distance to the next band is the least at one k-point, among the states within 0.1 eV of the edge.", "Coordinates of k are in the reciprocal axes of the conventional cell.", "The remaining notes are on the crystal's structure and ground state.", "In a crystal of molecules, the gap in r²SCAN+rVV10 was typically 35 to 45% narrower than by G₀W₀ in our tests."], "caution": "Some of these results are doubtful; see the notes after them.", "values": {"electron_mass_mₑ": 0.63, "electron_masses_by_direction_mₑ": {"along c": 0.54, "along b": 0.61, "normal to the bc plane": 0.79}, "electron_density_of_states_mass_mₑ": 0.61, "effective_density_of_conduction_states_at_300_K_per_cm3": 1.2e+19, "conduction_bottom_at": "Γ", "distance_to_the_next_conduction_band_eV": 0.28, "hole_mass_mₑ": 4.1, "hole_masses_by_direction_mₑ": {"at 3° from the normal to the bc plane": 2.2, "along b": 5.5, "at 3° from c": 10}, "hole_density_of_states_mass_mₑ": 4.4, "effective_density_of_valence_states_at_300_K_per_cm3": 2.3e+20, "valence_top_at": "zone-boundary point k = (0.5, 0, 0)", "distance_to_the_next_valence_band_eV": 0.0}, "structure": {"cell": {"a": 6.087, "b": 9.312, "c": 11.007, "beta": 122.64}, "sites": [["Si", "4e", 0.1979, 0.1592, 0.3415], ["C", "4e", 0.3637, 0.0199, 0.4831], ["H", "4e", 0.2355, 0.5743, 0.9468], ["H", "4e", 0.3736, 0.0603, 0.5795], ["Cl", "4e", 0.1646, 0.6989, 0.1981], ["Cl", "4e", 0.1603, 0.0967, 0.1538], ["Cl", "4e", 0.4033, 0.1534, 0.9019]], "relaxed_in": "r²SCAN+rVV10", "starting_structure": "a measured one from the Crystallography Open Database"}, "ground_state": {"method": "r²SCAN+rVV10", "program": "dft", "energy_above_hull_meV_per_atom": 8, "magnetic_order": "none"}, "notes_on_the_results": {"on_the_method": {"known_error": "We have no test on crystals of molecules or on bands as narrow as its holes', whose masses depend strongly on the functional, and whose real carriers often hop as small polarons."}}, "run_times": {"this_property": ["r²SCAN+rVV10 single point with band energies, 5 runs (28 atoms, 16 k-points): from 9 s (bands at 38 k-points) to 55 s (bands at 264 k-points) on 16 vCPUs, summing to 2.3 min.", "BoltzTraP2, band interpolation and Boltzmann transport (28 atoms, 8 bands, 526 irreducible k-points): 4 s on 4 vCPUs (Intel Xeon).", "Together these used 37 vCPU-minutes."]}}